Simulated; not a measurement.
{"material": "amorphous SiO₂/largely crystalline HfO₂ with an oxide layer of 50% Tb and 50% Tm", "family": "dipole layers between amorphous silica and largely crystalline hafnia", "design": {"dopant": "Tb", "codopant": "Tm", "share": 50}, "added_cations_1e14_per_cm2": {"Tb": 3.63, "Tm": 3.63}, "method": "Learned potentials made this structure. NEP89 quenched the two films, and PET-MAD relaxed them, and then, with every mass set to 25 u, melted the middle of the stack at 5000 K, held it at 3200 K for 4.5 ps, cooled it to 1400 K in 9 ps and then to 100 K, and relaxed it. r²SCAN in our DFT code at 500 eV (PAW, Γ point, dipole correction) then relaxed it for up to 12 steps, towards 0.12 eV/Å. Atoms tagged 0 stayed where the potentials put them, and those tagged 2 moved as one body. The undoped stacks' and crystalline oxides' values were calculated beforehand in our DFT code, with the same PAW files. A threshold shift is the vacuum step of a blank, which is the same stack with a layer of HfO₂, less this stack's. The learned potential is poor for open 4f shells, so it melted Y in place of Tb, and only the DFT relaxation tells the two apart. There Tb is trivalent, with its 4f electrons held in the core, so their levels are left out of the gap. The learned potential is poor for open 4f shells, so it melted Lu in place of Tm, and only the DFT relaxation tells the two apart. There Tm is trivalent, with its 4f electrons held in the core, so their levels are left out of the gap.", "check_against_measurements": "This method missed its check: for six elements, differences between mean shifts were 0.32 V off, where 0.25 was allowed and predicting no change gives 0.44. That supports a large change's direction, and not its size. The other quantities are unchecked. No measured shift was compared for Tb. No measured shift was compared for Tm.", "limits": "There is no silicon channel, gate metal or fixed charge, and the layer was put at the interface by hand. The potentials have no explicit long-range electrostatics. PET-MAD's energies favour large dipoles more than r²SCAN's do, so it probably exaggerates differences between layers. The slab's free faces can set its gap. The melt's height is fixed by an assumed volume for each oxide, which the added thickness mostly repeats.", "note": "This is one small glass. Its step scatters from glass to glass by 0.6 to 1.2 V, depending on the layer, so only the mean of many is a prediction. A state's shares are as our DFT code divides it among the atoms, and another division would give other shares.", "caution": "Some of these results are doubtful; see the notes after them.", "zero_of_the_shifts": "The blank only adds HfO₂ to HfO₂, which should shift nothing, yet its vacuum step lies 0.26 ± 0.05 V from that of the stack with no layer, for an unknown cause. So the zero of these shifts is unsure by about that much, and those from the blank were mostly more negative than the measured ones.", "threshold_shift_of_all_cells_V": {"mean": -0.295, "standard_error": 0.077, "cells": 128, "mean_from_the_stack_with_no_layer": -0.03}, "r2SCAN": {"vacuum_step_hafnia_less_silica_eV": -1.157, "slab_gap_eV": 4.313, "highest_filled_state_shares": {"O": 0.95, "Si": 0.03, "Hf": 0.01, "Tb": 0.0, "Tm": 0.01}, "lowest_empty_state_shares": {"O": 0.42, "Si": 0.0, "Hf": 0.58, "Tb": 0.0, "Tm": 0.0}, "threshold_shift_V": -0.483, "largest_force_left_eV_per_angstrom": 0.116, "dopants": {"Tb": {"effective_coordination_number": 5.09, "oxygen_bond_angstrom": 2.3, "share_of_its_oxygens_on_Si": 0.71, "share_of_its_oxygens_on_Hf": 0.29}, "Tm": {"effective_coordination_number": 5.31, "oxygen_bond_angstrom": 2.23, "share_of_its_oxygens_on_Si": 0.63, "share_of_its_oxygens_on_Hf": 0.37}}, "Si_O_Si_bridges": 37, "oxygens_on_one_Si": 22, "O_O_bonds": 0}, "HSE06_on_that_structure": {"vacuum_step_hafnia_less_silica_eV": -1.295, "slab_gap_eV": 5.346}, "structure_from_the_learned_potentials": {"cell_angstrom": [10.5, 10.5, 29.0], "elements": "O O Si O Si O Si O O O O Si O Si O O Si O O O O O O Si O O O O Si O O O Si Si Si O O Si O O Si O Si O O Si Si O O Si O Si Si O Si Si O O O O O O O O O O O Si O O Si Si O O Hf Hf O O O Hf Hf O O O O Hf Hf O Hf O Hf Hf O O O O O O O Hf Hf O O O O O O O O O Hf Hf O O O Hf Hf O O Hf O Hf O O O O Hf O Hf Hf O Hf Hf O O O O O Hf O Hf O O O O O O O O O Tb O Tb Tb Tm O O Tb O Tm O O Tm Tm", "tags": "00001100111011010101000000110000100001011011001110101111010001100100101011122122111212212221211121221111211112211212122221222111222112221212122111111111111111111111", "positions_angstrom": [[2.664, 7.051, 7.384], [5.564, 3.476, 7.856], [6.219, 0.589, 6.886], [2.446, 10.055, 8.796], [8.051, 5.556, 14.682], [8.093, 9.914, 9.988], [6.163, 3.412, 6.355], [1.375, 8.033, 5.352], [9.381, 8.45, 11.981], [6.711, 6.544, 9.956], [0.936, 7.206, 12.653], [8.824, 4.387, 7.173], [5.213, 5.952, 12.079], [5.263, 2.177, 11.195], [7.292, 1.156, 7.998], [9.884, 5.581, 11.454], [5.41, 6.345, 5.862], [4.083, 6.839, 9.84], [6.736, 7.254, 5.553], [0.222, 9.613, 10.154], [0.376, 8.959, 7.603], [8.032, 5.595, 7.853], [9.531, 3.603, 8.414], [0.558, 3.048, 8.436], [3.46, 4.846, 8.434], [6.916, 9.828, 6.151], [4.121, 1.168, 11.73], [6.15, 1.13, 10.3], [0.179, 8.973, 6.005], [4.008, 6.889, 5.168], [3.392, 2.081, 8.456], [5.607, 4.732, 5.538], [2.048, 3.932, 14.075], [7.649, 8.38, 6.343], [3.836, 6.4, 8.311], [9.908, 4.815, 6.033], [5.872, 1.86, 5.889], [9.247, 8.892, 10.401], [5.21, 6.528, 7.46], [1.585, 7.572, 9.738], [0.514, 1.41, 13.665], [7.77, 8.082, 7.954], [5.404, 6.949, 10.864], [9.172, 7.414, 9.72], [9.162, 8.438, 5.706], [3.307, 0.58, 7.834], [7.885, 6.819, 8.908], [8.662, 1.945, 10.326], [1.484, 2.402, 14.629], [0.934, 4.253, 5.927], [1.256, 4.231, 12.712], [4.21, 3.451, 8.72], [7.62, 0.964, 9.625], [5.788, 1.678, 17.771], [1.243, 8.952, 8.989], [5.003, 1.871, 16.324], [0.987, 2.714, 5.306], [4.631, 3.393, 10.289], [1.383, 4.032, 7.457], [1.86, 5.415, 5.294], [4.829, 0.07, 7.582], [1.02, 3.418, 9.949], [6.164, 2.794, 12.374], [2.594, 0.757, 6.379], [7.766, 3.491, 6.374], [5.906, 2.699, 15.297], [0.278, 0.039, 5.498], [2.464, 6.873, 5.764], [5.428, 8.502, 11.269], [0.528, 1.597, 7.687], [9.825, 6.872, 12.464], [1.073, 1.298, 6.157], [2.16, 3.881, 18.578], [5.012, 6.809, 20.187], [0.721, 5.189, 19.481], [2.464, 8.668, 23.412], [0.994, 8.671, 22.018], [0.497, 10.4, 14.299], [8.964, 8.679, 21.811], [2.466, 1.666, 23.411], [5.536, 6.811, 16.794], [2.431, 8.934, 19.005], [9.583, 2.131, 13.546], [1.318, 10.419, 23.832], [8.974, 5.577, 16.003], [2.465, 5.164, 23.409], [10.382, 3.417, 22.296], [7.418, 7.794, 17.014], [7.718, 5.169, 23.396], [3.763, 6.916, 23.781], [5.128, 6.918, 22.306], [6.18, 1.656, 19.668], [3.762, 10.417, 23.786], [0.652, 6.186, 17.686], [7.785, 0.56, 19.083], [3.707, 5.975, 17.542], [8.965, 1.668, 21.814], [1.901, 0.608, 16.65], [0.997, 5.166, 22.013], [5.126, 10.418, 22.308], [3.88, 5.07, 19.331], [5.14, 8.56, 17.874], [10.459, 0.052, 20.155], [5.145, 10.416, 20.136], [3.71, 8.672, 21.825], [3.934, 7.499, 15.629], [10.446, 6.998, 20.216], [5.242, 3.556, 20.14], [3.605, 4.053, 13.904], [6.24, 8.669, 22.012], [5.129, 3.417, 22.305], [9.14, 6.838, 17.478], [10.405, 3.429, 20.178], [6.242, 1.666, 22.019], [1.648, 4.723, 15.484], [10.383, 6.918, 22.294], [4.253, 8.64, 19.641], [9.015, 6.921, 23.764], [6.572, 10.416, 23.83], [7.717, 8.669, 23.397], [8.968, 5.17, 21.811], [2.175, 6.528, 16.313], [1.318, 3.418, 23.832], [9.013, 10.421, 23.774], [3.714, 1.665, 21.825], [9.924, 8.76, 17.952], [1.729, 2.582, 16.912], [1.361, 8.304, 15.961], [7.72, 1.667, 23.401], [10.38, 10.421, 22.298], [3.762, 3.414, 23.781], [4.875, 9.986, 12.43], [9.459, 1.734, 19.505], [6.242, 5.169, 22.011], [6.573, 3.422, 23.826], [1.32, 6.915, 23.827], [6.023, 5.366, 18.292], [9.013, 3.42, 23.767], [0.588, 8.754, 19.581], [3.714, 5.164, 21.825], [7.142, 4.91, 19.857], [0.996, 1.669, 22.016], [6.574, 6.92, 23.825], [7.747, 3.052, 19.696], [6.483, 5.991, 15.114], [10.401, 1.854, 17.742], [2.379, 6.159, 19.883], [3.657, 2.662, 16.669], [6.383, 0.01, 13.433], [8.817, 6.632, 13.693], [7.474, 1.723, 14.141], [8.374, 0.327, 15.894], [1.588, 5.719, 10.972], [6.888, 10.042, 17.185], [3.114, 9.558, 15.548], [0.988, 1.16, 12.155], [4.892, 0.276, 15.95], [9.942, 3.169, 11.528], [8.749, 5.602, 18.95], [5.579, 4.495, 13.548], [7.818, 4.182, 13.898], [3.142, 9.494, 13.376], [1.189, 9.457, 12.419], [10.415, 10.242, 16.414]]}, "structure_after_r2SCAN": {"cell_angstrom": [10.5, 10.5, 29.0], "elements": "O O Si O Si O Si O O O O Si O Si O O Si O O O O O O Si O O O O Si O O O Si Si Si O O Si O O Si O Si O O Si Si O O Si O Si Si O Si Si O O O O O O O O O O O Si O O Si Si O O Hf Hf O O O Hf Hf O O O O Hf Hf O Hf O Hf Hf O O O O O O O Hf Hf O O O O O O O O O Hf Hf O O O Hf Hf O O Hf O Hf O O O O Hf O Hf Hf O Hf Hf O O O O O Hf O Hf O O O O O O O O O Tb O Tb Tb Tm O O Tb O Tm O O Tm Tm", "tags": "00001100111011010101000000110000100001011011001110101111010001100100101011122122111212212221211121221111211112211212122221222111222112221212122111111111111111111111", "positions_angstrom": [[2.664, 7.051, 7.384], [5.564, 3.476, 7.856], [6.219, 0.589, 6.886], [2.446, 10.055, 8.796], [8.151, 5.465, 14.432], [8.054, 9.915, 10.013], [6.163, 3.412, 6.355], [1.375, 8.033, 5.352], [9.529, 8.49, 11.934], [6.723, 6.464, 9.927], [0.994, 7.088, 12.686], [8.824, 4.387, 7.173], [5.237, 5.901, 12.04], [5.242, 2.104, 11.148], [7.292, 1.156, 7.998], [9.874, 5.665, 11.374], [5.41, 6.345, 5.862], [4.066, 6.804, 9.843], [6.736, 7.254, 5.553], [0.157, 9.715, 10.039], [0.376, 8.959, 7.603], [8.032, 5.595, 7.853], [9.531, 3.603, 8.414], [0.558, 3.048, 8.436], [3.46, 4.846, 8.434], [6.916, 9.828, 6.151], [4.127, 1.129, 11.773], [6.05, 1.014, 10.227], [0.179, 8.973, 6.005], [4.008, 6.889, 5.168], [3.392, 2.081, 8.456], [5.607, 4.732, 5.538], [2.072, 3.748, 13.868], [7.649, 8.38, 6.343], [3.836, 6.4, 8.311], [9.908, 4.815, 6.033], [5.872, 1.86, 5.889], [9.254, 8.932, 10.371], [5.21, 6.528, 7.46], [1.598, 7.7, 9.883], [0.628, 1.212, 13.4], [7.77, 8.082, 7.954], [5.422, 6.89, 10.824], [9.167, 7.445, 9.708], [9.162, 8.438, 5.706], [3.307, 0.58, 7.834], [7.895, 6.82, 8.904], [8.526, 1.991, 10.325], [1.53, 2.222, 14.426], [0.934, 4.253, 5.927], [1.156, 4.134, 12.612], [4.21, 3.451, 8.72], [7.566, 0.946, 9.619], [5.83, 1.516, 17.533], [1.22, 8.996, 8.995], [5.131, 1.775, 16.062], [0.987, 2.714, 5.306], [4.626, 3.361, 10.288], [1.383, 4.032, 7.457], [1.86, 5.415, 5.294], [4.829, 0.07, 7.582], [0.954, 3.477, 9.957], [6.26, 2.664, 12.259], [2.594, 0.757, 6.379], [7.766, 3.491, 6.374], [6.08, 2.644, 15.101], [0.278, 0.039, 5.498], [2.464, 6.873, 5.764], [5.48, 8.454, 11.141], [0.528, 1.597, 7.687], [9.887, 6.918, 12.422], [1.073, 1.298, 6.157], [2.215, 3.659, 18.344], [5.007, 6.618, 19.894], [0.722, 4.948, 19.205], [2.432, 8.42, 23.122], [0.962, 8.423, 21.729], [0.555, 10.226, 14.083], [8.933, 8.431, 21.522], [2.434, 1.418, 23.122], [5.564, 6.576, 16.574], [2.414, 8.736, 18.778], [9.689, 1.932, 13.284], [1.287, 10.172, 23.543], [9.05, 5.363, 15.765], [2.434, 4.916, 23.12], [10.35, 3.17, 22.007], [7.402, 7.556, 16.876], [7.687, 4.922, 23.106], [3.732, 6.669, 23.492], [5.096, 6.671, 22.016], [6.204, 1.423, 19.417], [3.73, 10.17, 23.497], [0.678, 5.984, 17.436], [7.805, 0.323, 18.818], [3.71, 5.872, 17.385], [8.933, 1.421, 21.524], [2.076, 0.407, 16.444], [0.965, 4.919, 21.724], [5.094, 10.17, 22.019], [3.86, 4.843, 19.105], [5.018, 8.433, 17.474], [10.449, -0.191, 19.875], [5.153, 10.17, 19.845], [3.679, 8.424, 21.536], [4.019, 7.152, 15.318], [10.397, 6.753, 19.931], [5.247, 3.31, 19.873], [3.611, 3.852, 13.562], [6.209, 8.422, 21.723], [5.098, 3.17, 22.016], [9.161, 6.599, 17.265], [10.415, 3.171, 19.893], [6.211, 1.419, 21.73], [1.749, 4.514, 15.299], [10.352, 6.671, 22.005], [4.247, 8.427, 19.33], [8.984, 6.674, 23.474], [6.541, 10.169, 23.541], [7.686, 8.422, 23.108], [8.937, 4.923, 21.521], [2.233, 6.342, 16.077], [1.286, 3.171, 23.543], [8.982, 10.174, 23.485], [3.683, 1.418, 21.536], [9.939, 8.525, 17.68], [1.84, 2.355, 16.654], [1.516, 8.163, 15.813], [7.688, 1.42, 23.112], [10.348, 10.174, 22.009], [3.731, 3.166, 23.492], [4.984, 9.924, 12.32], [9.49, 1.492, 19.194], [6.211, 4.922, 21.722], [6.542, 3.174, 23.537], [1.289, 6.668, 23.538], [6.033, 5.114, 18.04], [8.981, 3.172, 23.478], [0.576, 8.504, 19.325], [3.683, 4.917, 21.536], [7.166, 4.651, 19.585], [0.965, 1.422, 21.727], [6.543, 6.673, 23.536], [7.77, 2.803, 19.431], [6.578, 5.758, 14.921], [10.478, 1.599, 17.46], [2.35, 5.936, 19.656], [3.758, 2.545, 16.35], [6.566, -0.202, 13.267], [8.837, 6.724, 13.628], [7.622, 1.476, 13.992], [8.477, 0.136, 15.693], [1.596, 5.593, 10.914], [6.955, 9.833, 16.94], [3.361, 9.306, 15.468], [1.249, 0.904, 11.984], [5.071, 0.197, 15.619], [9.628, 3.385, 11.561], [8.785, 5.286, 18.669], [5.627, 4.336, 13.415], [8.052, 4.192, 13.452], [3.334, 9.314, 13.297], [1.41, 9.278, 12.226], [10.56, 10.028, 16.171]]}, "notes_on_the_results": {"known_limit": "Where our DFT code holds a lanthanide's 4f shell in the core, it uses pslibrary's PAW files with an added f projector. That projector was set by agreement with VASP, so a repeat in VASP isn't wholly independent. "}, "run_times": ["melt and quench of 2 cells with the learned potential PET-MAD, 64 runs (164 atoms): 1,967 to 5,433 s each on 4 vCPUs (AMD EPYC, Intel Xeon).", "r²SCAN relaxation in our DFT code, 128 runs (164 atoms): 155 to 978 s each on 16 vCPUs (AMD EPYC, Intel Xeon).", "HSE06 single point in our DFT code, 4 runs (164 atoms): 608 to 1,750 s each on 16 vCPUs (AMD EPYC, Intel Xeon)."]}